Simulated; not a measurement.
{"formula": "AcOCl", "space_group": "P4/nmm", "property": "orbital make-up of the electronic states", "method": {"name": "r²SCAN, with Löwdin's projections of the states", "program": "our DFT code", "known_error": "In our tests on 61 crystals, our DFT code and VASP agreed within 0.05 eV on a centre and 1 point on a share nine times in ten, but another choice of orbitals often changes a share by 10 to 60% of itself, and typically moves a centre by 0.1 eV, or by 0.3 for an early metal's d and 0.7 for a metal's p."}, "notes": ["Our DFT code projects the states on free atoms' orbitals, made orthogonal by Löwdin's method, and our own script averages over energy, so counts and shares are approximate.", "A shell's centre is the mean energy of the middle 80% of its filled states, over all its element's atoms, and its marks are the means around their 10% and 90% points. Its count includes its share of the bonds, so a formally empty shell has one too.", "What a shell has below the lowest energy that is counted, as in the 2s bands of N, O and F, is left out, so its count can be short.", "Energies are from the valence-band top, and states are counted down to −12 eV. A shell may have gaps between its marks, so its centre is a mean and needn't be a level. Weight in a distant band can pull a mark far out, and the centre too.", "The shares of the highest filled and the lowest empty state are means over any states that are degenerate with them. Those within 0.3 eV can differ, since a flatter band nearby can outweigh that state.", "The rest of the states lies in shells that aren't named, such as most elements' outer s, or in no orbital, as between the atoms. Most metals' empty p shells aren't projected on, so their neighbours' counts and shares take in part of that weight.", "The d shell of Ac is wide enough to take in part of the neighbours' states, so its weight in the filled states can be too high.", "The f shell of Ac is empty in the free atom, so its count is mixed in from other states, and its weight in the filled states depends much on the projection.", "r²SCAN puts the empty f levels of Ac too low, so their share of the lowest empty states can be too high.", "The values leave out spin–orbit coupling.", "The remaining notes are on the crystal's structure and ground state.", "The gap in r²SCAN is typically 20 to 30% too narrow, by our tests."], "structure": {"origin_choice": 2, "cell": {"a": 4.258, "c": 7.138}, "sites": [["Ac", "2c", 0.25, 0.25, 0.1775], ["O", "2a", 0.75, 0.25, 0], ["Cl", "2c", 0.25, 0.25, 0.632]], "relaxed_in": "r²SCAN", "starting_structure": "a measured one from the Crystallography Open Database"}, "values": {"filled_shells": {"Ac 6d": {"electrons_per_atom": 1.1, "centre_eV": -1.76, "lower_mark_eV": -3.0, "upper_mark_eV": -0.6}, "Ac 5f": {"electrons_per_atom": 0.4, "centre_eV": -1.22, "lower_mark_eV": -3.1, "upper_mark_eV": -0.2}, "O 2p": {"electrons_per_atom": 4.7, "centre_eV": -0.85, "lower_mark_eV": -2.0, "upper_mark_eV": -0.2}, "Cl 3p": {"electrons_per_atom": 5.4, "centre_eV": -2.03, "lower_mark_eV": -3.0, "upper_mark_eV": -0.8}}, "shares_within_0.3_eV_of_the_valence_band_top_percent": {"O 2p": 79, "Cl 3p": 8, "Ac 5f": 5, "Ac 6d": 3, "the rest": 5}, "shares_within_0.3_eV_of_the_conduction_band_bottom_percent": {"Ac 6d": 60, "Ac 5f": 26, "O 2p": 1, "the rest": 13}, "shares_of_the_highest_filled_state_percent": {"O 2p": 86, "Ac 5f": 6, "Cl 3p": 2, "Ac 6d": 2, "the rest": 4}, "shares_of_the_lowest_empty_state_percent": {"Ac 6d": 62, "Ac 5f": 25, "the rest": 13}}, "ground_state": {"method": "r²SCAN", "program": "our DFT code", "energy_above_hull_meV_per_atom": 0, "magnetic_order": "none"}, "run_times": {"this_property": ["Our DFT code, r²SCAN single point with density of states (6 atoms, 144 k-points, 1,352-point k-mesh for the density of states): 22 s on 4 vCPUs (AMD EPYC)."]}}